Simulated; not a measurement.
{"step": "IrCl(CO)3* → Ir(CO)3* + Cl*", "covered_by": "Si*, 8 in the cell, or 7.8 a nm²", "face": "Ir(111)", "about": "Part of a network of reactions for the thermal atomic layer deposition of Ir on itself. The slab was cut from the crystal at rev-vdW-DF2's lattice (a = 3.859 Å), and is 11.1 Å thick, with its lowest 67% of atoms held. In rev-vdW-DF2's tests of this slab with Cl, CO and an adatom, a finer k-mesh than the energies' moved an energy of adsorption by up to 0.02 eV (1.0%), a wider cell (where the site was the same) by 0.05 eV (2.3%), and more held layers by 0.06 eV (2.9%), where the percentages are of those energies' mean size.", "method": "Plane-wave PAW DFT in our DFT code. rev-vdW-DF2 made the structures and vibrations, from starts that learned potentials proposed, and r²SCAN+rVV10, optB88-vdW and RPBE are single points on those structures. optB88-vdW is close kin to rev-vdW-DF2, so their agreement shows little. RPBE has no dispersion, so it binds large fragments too weakly, to the slab and to each other. A star marks what is adsorbed. Energies are electronic, with no zero-point energy unless they say so. PET-MAD ran with D3 dispersion. The slab is Ir96, with its lowest 64 atoms held, in a cell of 1.03 nm² by 30 Å, with a dipole correction. Its k-mesh is 2×2 shifted for structures and 3×3 shifted for energies, which are extrapolated from a Gaussian smearing of 0.2 eV. Each energy had a search for lower electronic states. rev-vdW-DF2's also tested for a magnet, and the other methods have spin only where it found one. In a bond or a structure the slab's atoms are marked (s) and the layer's (l), and z is from the slab's highest atom under the layer alone. Atoms count as bonded within 1.22 times the sum of their covalent radii plus 0.1 Å, and hollows of different stacking aren't told apart. Wavenumbers are with the slab held still, so by the reduced mass the stretch of a bond to one of its atoms is too low, by up to about half where that atom is much the lighter. The layer is held still too, so the stretch of a heavy atom's bond to one of its light atoms can be several times too low. The layer serves as the surface. Its atoms stay near their places in the lowest arrangement found in which all touch the slab, and none of the slab's moves by over about 1.8 Å. Each energy is taken against that layer alone. Whatever the equation names is added to the whole layer. Whether such a layer would form, or last at a process's temperature, isn't tested here. Each reactant and product is at its lowest found, in a cell of its own with the whole layer.", "the_layer_alone_in_rev-vdW-DF2": {"copies_by_their_bonds": {"Si to 3 Ir": 8}, "contacts_of_bonding_length_between_copies": {"Si–Si": 8}}, "search": "The learned potential PET-MAD began 18 scans and 40 guesses with the bonds half made, and refined the lowest. DFT tried 1 of its lowest paths, and a lower one may exist. Moves between sites are taken to be faster than the step.", "known_errors": ["Against 15 barriers of small molecules on Ru, Rh, Ir and NiAl, derived from measurements (three are those of functionals that match molecular beams, one of them RPBE), the mean absolute error was 0.41 eV (46% of the mean size) in rev-vdW-DF2, 0.50 (55%) in r²SCAN+rVV10, 0.35 (39%) in optB88-vdW and 0.16 (18%) in RPBE. On average rev-vdW-DF2 put the 7 from the gas 0.56 eV (77%) too low, the 5 splittings on the surface 0.29 eV (31%) too low and the 3 recombinations 0.28 eV (22%) too high. In rev-vdW-DF2, 29 differences between them of over 0.2 eV (0.87 on average) were 58% off, and 86% had the right sign. So rev-vdW-DF2 missed our pass mark (0.2 eV and 25%, with differences under 50% off and 85% right in sign). RPBE met it. Trends between faces are barely tested. No measured case had a halogen, a precursor or a large ligand, or was on Mo or a silicide.", "In all 26 whole reactions that were checked against tabulated enthalpies (of metal halides, carbonyls and RuO₄), all four methods put the way from the gaseous precursor to the film too far uphill, by a mean 1.6 to 1.9 eV a molecule (47% to 57% of the mean size). Their spread doesn't show this error, and how it's shared among the steps is unknown.", "That check is of clean faces. Among spectators only two values were checked, water's binding among O on Ru and CO's barrier to burning among O on Rh (with 0.44 of a layer, against the measured 0.5), and the mean absolute error was 0.18 eV (20% of the mean size) in rev-vdW-DF2, 0.33 (37%) in r²SCAN+rVV10, 0.18 (21%) in optB88-vdW and 0.27 (30%) in RPBE. These are too few for a pass.", "A lower arrangement may exist. A fragment that is no step's reactant has seldom had such a start.", "Of 161 random states and tops on covered faces, a search twice as long from another seed found one lower by over 0.1 eV for 29 (18%), by 1.12 eV at most, and only a higher one for 25. It found one for 1 of the 2 that had none.", "In 14 random cases with no spin in the narrower cells, VASP's r²SCAN+rVV10 gave the saddles' heights over their two ends within 0.008 eV of this program's on average (1.0% of their mean size), and 0.04 eV at worst."], "outcome": "The top is a saddle that was converged on DFT's forces, with a negative curvature along its mode. DFT relaxations from its two sides gave the structures before and after it. Those could stop at 0.05 eV/Å, so either may be a shelf and no true minimum. The Ir–Cl distance is already 2.83 Å in the minimum before this saddle, as such a bond is stretched in the reactant too.", "top_above_the_reactants_eV": {"covered": {"rev-vdW-DF2": 0.01, "r²SCAN+rVV10": 0.06, "optB88-vdW": 0.01, "RPBE": 0.0, "range": "0.06 eV, of values near zero (0.05 eV without RPBE)"}, "clean": {"rev-vdW-DF2": 0.13, "r²SCAN+rVV10": 0.19, "optB88-vdW": 0.15, "RPBE": 0.11}}, "top_above_the_free_molecule_eV": {"covered": {"rev-vdW-DF2": -2.46, "r²SCAN+rVV10": -3.2, "optB88-vdW": -2.35, "RPBE": -0.91, "range": "2.29 eV, 103% of their mean size (0.85 eV without RPBE)", "signs": "agree"}, "clean": {"rev-vdW-DF2": -3.2, "r²SCAN+rVV10": -3.76, "optB88-vdW": -3.09, "RPBE": -1.44}}, "rise_of_the_top_from_the_clean_face_eV": {"rev-vdW-DF2": 0.73, "r²SCAN+rVV10": 0.56, "optB88-vdW": 0.74, "RPBE": 0.53, "range": "0.21 eV, 33% of their mean size (0.18 eV without RPBE)", "signs": "agree"}, "rates": {"about": "By transition-state theory, at kT/h over the highest in free energy of the top and the two sides, with no tunnelling, diffusion or count of equivalent paths. Where two fragments meet, a constant is per site, and is to be multiplied by both coverages. The adsorbate's atoms vibrate harmonically on a rigid slab, with imaginary modes and those under 50 cm⁻¹ raised to that, which understates the entropy of what is loosely bound. They leave out the layer's own vibrations and the entropy of its arrangements. The products apart have no energy here, so no rise to them is counted.", "°C": [200, 300, 400], "forward": {"rev-vdW-DF2_zero_point_change_to_the_top_eV": -0.01, "rev-vdW-DF2_prefactor_over_the_top_at_300_°C_per_s": "2.8e+12", "log10_rate_constant_per_s": {"rev-vdW-DF2": [12.4, 12.4, 12.4], "r²SCAN+rVV10": [11.9, 12.0, 12.1], "optB88-vdW": [12.5, 12.5, 12.5], "RPBE": [12.5, 12.5, 12.5], "range": [0.6, 0.5, 0.4], "range_without_RPBE": [0.6, 0.5, 0.4]}}, "from_the_gas": {"about": "Of an ideal gas that is trapped at every collision, and then either leaves or takes this step, on 15 sites a nm².", "collisions_per_site_and_s_at_10_Pa": [4600.0, 4200.0, 3800.0], "log10_chance_per_collision": {"rev-vdW-DF2": [0.0, 0.0, 0.0], "r²SCAN+rVV10": [0.0, 0.0, 0.0], "optB88-vdW": [0.0, 0.0, 0.0], "RPBE": [0.0, 0.0, -0.3], "range": [0.0, 0.0, 0.3], "range_without_RPBE": [0.0, 0.0, 0.0]}}}, "in_rev-vdW-DF2": {"apart": {"IrCl(CO)3*": "Ir to 1 Ir and 2 Si; C to 1 Ir and 1 Si; O to 1 Si; C to 1 Si; Cl to 1 Si"}, "along_the_path": {"before": {"eV_against_the_top_on_the_structures_mesh": -0.01, "parting_Ir1–Cl8_Å": 2.83, "bonded": "Ir to 1 Ir and 2 Si; C to 1 Ir and 1 Si; O to 1 Si; C to 1 Si; Cl to 1 Si"}, "top": {"eV_against_the_top_on_the_structures_mesh": 0.0, "parting_Ir1–Cl8_Å": 3.12, "bonded": "Ir to 1 Ir and 2 Si; C to 1 Ir and 1 Si; O to 1 Si; C to 1 Si; Cl to 1 Si"}, "after": {"eV_against_the_top_on_the_structures_mesh": -0.21, "parting_Ir1–Cl8_Å": 3.78, "bonded": "Ir to 1 Ir and 2 Si; C to 1 Ir and 1 Si; O to 1 Si; C to 1 Si; Cl to 1 Si"}}, "at_the_top": {"bonds_to_the_slab_Å": {"Ir1–Si(l)": [2.41, 2.64], "Ir1–Ir(s)": [2.87], "C2–Ir(s)": [1.92], "C2–Si(l)": [2.41], "O3–Si(l)": [1.76], "C6–Si(l)": [2.0], "Cl8–Si(l)": [2.11]}, "own_bonds_Å": {"Ir1–C2": 1.98, "C2–O3": 1.32, "Ir1–C4": 1.88, "C4–O5": 1.15, "Ir1–C6": 2.13, "C6–O7": 1.19}, "bader_charge_e": -2.09, "bader_charges_e": {"Ir1": 0.15, "C2": 0.45, "O3": -1.3, "C4": 0.99, "O5": -1.08, "C6": 0.43, "O7": -1.06, "Cl8": -0.68}, "work_function_eV": {"the_layer_alone": 5.23, "with_it": 5.32}, "wavenumbers_cm-1": "23i 45 61 67 75 93 96 126 178 226 299 304 397 420 450 460 481 501 523 531 762 1140 1728 2027", "structure_Å": "Ir1 0.00 0.00 2.92; C2 1.84 0.09 2.18; O3 2.80 0.47 3.00; C4 0.51 -0.49 4.66; O5 0.77 -0.83 5.73; C6 0.11 2.08 3.37; O7 0.56 2.60 4.34; Cl8 -2.95 0.64 3.73; Ir(s) -0.60 -0.13 0.12; Si(l) -0.51 -2.08 1.81; Si(l) -2.25 0.67 1.73; Ir(s) 2.07 -0.10 0.28; Si(l) 4.03 1.02 1.88; Si(l) -0.50 3.04 1.72"}}, "doubts": ["Some of these results are doubtful; see the notes after them."], "notes_on_the_results": {"doubts": ["IrCl(CO)3* is 0.63 eV higher in rev-vdW-DF2 in the lowest pose found with no bond past the usual limit.", "On PET-MAD 80 of 112 starts of IrCl(CO)3* broke up, so it may split as it lands. Its state is only the lowest that stayed whole.", "On PET-MAD 22 of 64 starts of IrCl(CO)3* on the clean face broke up, so it may split as it lands. Its state is only the lowest that stayed whole.", "The top moves an atom of the slab or the layer by 0.76 Å, so it doesn't simply lie on the face as that was cut."]}, "run_times": ["a search for a fragment's layers with the learned potential PET-MAD (114 atoms): 1,962 s on 16 vCPUs (AMD EPYC).", "anneals by molecular dynamics, and relaxations with a learned potential, and not DFT (104 atoms): 110 s on one shared H100.", "relaxations with a learned potential, and not DFT (104 atoms): 1 s on one shared H100.", "rev-vdW-DF2 relaxation of a slab in our DFT code, 5 runs (104 atoms): 64 to 109 s each on 16 vCPUs (AMD EPYC).", "rev-vdW-DF2 single point on a slab in our DFT code, with a search for lower electronic states, 4 runs (104 to 112 atoms): 35 to 923 s each on 16 vCPUs (AMD EPYC, Intel Xeon).", "a search for a fragment's poses with the learned potential PET-MAD (112 atoms): 2,524 s on 16 vCPUs (AMD EPYC).", "a search for a step's saddles with the learned potential PET-MAD (112 atoms): 2,192 s on 16 vCPUs (Intel Xeon).", "rev-vdW-DF2 search for a saddle and its ends in our DFT code, with the learned potential PET-MAD choosing the steps, 3 runs (112 atoms): 734 to 1,949 s each on 16 vCPUs (AMD EPYC, Intel Xeon).", "r²SCAN+rVV10 single point on a slab in our DFT code, with a search for lower electronic states, 2 runs (104 to 112 atoms): 284 to 785 s each on 16 vCPUs (AMD EPYC, Intel Xeon).", "optB88-vdW single point on a slab in our DFT code, with a search for lower electronic states, 2 runs (104 to 112 atoms): 68 to 83 s each on 16 vCPUs (AMD EPYC).", "RPBE single point on a slab in our DFT code, with a search for lower electronic states, 2 runs (104 to 112 atoms): 51 to 108 s each on 16 vCPUs (AMD EPYC).", "rev-vdW-DF2 force constants of an adsorbate by finite differences in our DFT code, 2 runs (112 atoms): 851 to 1,282 s each on 16 vCPUs (AMD EPYC, Intel Xeon)."]}